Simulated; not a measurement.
{"formula": "Na2LaHgF8", "space_group": "P-1", "property": "band gap", "method": {"name": "HSE06, without phonons or spin–orbit coupling, but for the values that name the coupling", "program": "dft", "known_error": "We have no test on such magnets, and in our tests on 44 magnetic insulators of 3d metals HSE06 missed the measured gap by 0.7 eV on average."}, "notes": ["The least direct gap is taken within one spin.", "HSE06's band edges were sought on its k-mesh, at points where the ground state's bands lie at or near their edges, and where its own levels pointed to a narrower gap. So a place that symmetry doesn't fix is usually taken from those bands, and is only rough.", "That is with the moments along c, and is only an estimate, since a magnet's band edges may be other states in the two methods.", "Coordinates of k are in the reciprocal axes of the conventional cell.", "The remaining notes are on the crystal's structure and ground state.", "r²SCAN can choose the wrong magnetic order, or give one to a crystal that really has none."], "caution": "The crystal's structure or ground state is in some doubt; see the notes after the results.", "structure": {"cell": {"a": 3.975, "b": 5.477, "c": 7.939, "alpha": 87.86, "beta": 90.05, "gamma": 86.91}, "sites": [["Na", "2i", 0.4951, 0.5033, 0.2582], ["La", "1a", 0, 0, 0], ["Hg", "1b", 0, 0, 0.5], ["F", "2i", 0.0287, 0.2703, 0.7645], ["F", "2i", 0.0453, 0.2128, 0.2768], ["F", "2i", 0.4287, 0.765, 0.4881], ["F", "2i", 0.4959, 0.2445, 0.0283]], "relaxed_in": "r²SCAN", "starting_structure": "a calculated one from the Alexandria database"}, "values": {"band_gap_eV": 2.11, "gap_type": "between opposite spins", "valence_top_at": "zone-boundary point k = (0.5, 0, −0.5)", "conduction_bottom_at": "zone-boundary point k = (0.5, 0.5, 0)", "least_direct_gap_eV": 2.33, "least_direct_gap_at": "near k = (0.12, 0.07, 0.26)", "band_gap_with_spin_orbit_eV": 2.06, "sizes_of_the_largest_moments_within_atomic_spheres_μB": {"Hg": 0.35, "F": 0.18}}, "ground_state": {"method": "r²SCAN", "program": "dft", "energy_above_hull_meV_per_atom": 49, "band_gap_eV": 0.85, "band_gap_with_spin_orbit_eV": 0.8, "magnetic_order": "ferromagnetic", "kind_of_order_is_decided_in_this_method": false}, "notes_on_the_results": {"notes": ["The valence top is in the majority spin, and the conduction bottom in the other.", "The gap with spin–orbit coupling is HSE06's, less the 0.05 eV that the coupling takes from the gap in r²SCAN on this structure.", "The remaining notes are on the crystal's structure and ground state.", "The magnetic order is undecided, since the lowest states are too close to rank with confidence.", "The gap depends on the order: in r²SCAN and on the same k-points, another state, with opposed spins and no net moment, has a gap that is 0.08 eV wider."]}, "run_times": {"this_property": ["HSE06 single point with band energies (12 atoms, 48 k-points, bands at 6 k-points, spin-polarised): 26 s on 16 vCPUs (Intel Xeon)."]}}